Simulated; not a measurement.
{"formula": "Pt4AgBi", "space_group": "F-43m", "property": "relaxed structure and formation energy", "method": {"name": "r²SCAN", "program": "dft", "known_error": "On alloys and other crystals with few anions or none in our tests, it missed measured formation enthalpies by 0.05 eV per atom and volumes by 1.5% on average. Its competing phases and elements may have used any of our builds. Put on one zero, their energies agreed within 0.13 meV per atom in nine of ten, but about one magnetic run in fifty ended in another state."}, "notes": ["A learned potential took the relaxation's first steps, and DFT finished it. No distortion of lower symmetry was looked for, except any that an order of spins or orbitals brings, so the crystal may be unstable against one.", "The hull is built from a list of measured and predicted phases of these elements, in the same method. Most of those were relaxed by a learned potential and then loosely by DFT, which in a few left the potential's cell as it was.", "In our tests the cohesive energies of 22 transition metals missed by 0.4 eV per atom on average, and a compound carries its elements' errors in proportion.", "Without spin–orbit coupling, which lowers free atoms of Tl, Pb, Bi and Po, the cohesive energy is too high.", "The states at the Fermi level are averaged over about 0.1 eV.", "The formation energy is relative to fcc Pt, fcc Ag and rhombohedral Bi.", "Our list of phases has no other structure of this formula, so none was compared."], "structure": {"cell": {"a": 7.58}, "sites": [["Pt", "16e", 0.6255, 0.6255, 0.6255], ["Ag", "4a", 0, 0, 0], ["Bi", "4c", 0.25, 0.25, 0.25]], "relaxed_in": "r²SCAN", "before_relaxation": {"source": "a calculated one from the Alexandria database", "space_group": "F-43m", "cell": {"a": 7.64}, "sites": [["Pt", "16e", 0.6254, 0.6254, 0.6254], ["Ag", "4a", 0, 0, 0], ["Bi", "4c", 0.25, 0.25, 0.25]]}}, "values": {"formation_energy_eV_per_atom": -0.05, "energy_above_hull_meV_per_atom": 70, "cohesive_energy_eV_per_atom": 4.7, "band_gap_eV": 0.0, "states_at_fermi_level_per_eV_per_atom": 0.75, "unenhanced_sommerfeld_coefficient_mJ_per_K2_per_mol_of_atoms": 1.76, "density_g_per_cm3": 16.73, "volume_Å3_per_atom": 18.15, "magnetic_order": "none", "formation_energy_with_spin_orbit_eV_per_atom": 0.029, "band_gap_with_spin_orbit_eV": 0.0, "states_at_fermi_level_with_spin_orbit_per_eV_per_atom": 0.83, "dimensions_of_bonding": 3, "is_polar": false, "nearest_neighbours_Å": {"Pt–Pt": 2.67, "Pt–Ag": 3.14, "Pt–Bi": 3.14}, "neighbours": {"Pt": "6 Pt (3 at 2.67 and 3 at 2.69 Å), 3 Ag at 3.14 Å and 3 Bi at 3.14 Å [icosahedron]", "Ag": "12 Pt at 3.14 Å and 4 Bi at 3.28 Å", "Bi": "12 Pt at 3.14 Å and 4 Ag at 3.28 Å"}, "lowest_mixture_of_other_formulas": [{"formula": "PtAg", "space_group": "R-3m", "share_of_atoms": 0.333, "formation_energy_eV_per_atom": -0.082, "structure_is_from": "the Materials Project"}, {"formula": "PtBi", "space_group": "P6_3/mmc", "share_of_atoms": 0.333, "formation_energy_eV_per_atom": -0.277, "structure_is_from": "the Materials Project"}, {"formula": "Pt", "share_of_atoms": 0.333}], "energy_above_that_mixture_meV_per_atom": 70}, "notes_on_the_results": {"notes": ["The values with spin–orbit coupling rest on a further run, with no atom moved. All the others leave it out. In our tests on four compounds of Pb, formation energies lay 0.12 eV per atom below measured enthalpies on average without the coupling, and 0.03 below with it. The coupling's change in the states at the Fermi level is only rough, above all near a band's edge, since its tetrahedra aren't corrected for the bands' curvature.", "Spin–orbit coupling's change in the crystal's energy is from a second pair of runs, with it and without it, on a k-mesh about twice as fine as usual for those. On the usual one, the run without it missed the ground state's energy by 17 meV per atom, and on the finer one by 4. The coupling's change in the formation energy differs by 5 meV per atom between the two meshes, and no finer one was tried. Its other changes are from the first pair.", "No lower state came from starting with parallel or opposed spins."]}, "run_times": {"relaxation_and_ground_state": ["The learned potential PET-MAD, first guess at the structure, which DFT may not use (6 atoms): 12 s on 4 vCPUs (AMD EPYC).", "r²SCAN single point, 12 runs: from 6 s (6 atoms, 7×7×7 k-mesh, light settings) to 57 s (12 atoms, 256 k-points, spin-polarised, light settings) on 4 vCPUs (Intel Xeon), summing to 4.2 min.", "r²SCAN single point (12 atoms, 216 k-points, spin-polarised, light settings): 23 s on 16 vCPUs (Intel Xeon).", "r²SCAN relaxation (6 atoms, 7×7×7 k-mesh, 4 steps): 10 s on 4 vCPUs (Intel Xeon).", "r²SCAN single point with band energies (6 atoms, 432 k-points, bands at 72 k-points): 14 s on 4 vCPUs (Intel Xeon).", "r²SCAN single point with density of states (6 atoms, 6×6×6 k-mesh, 12×12×12 k-mesh for the density of states): 12 s on 4 vCPUs (Intel Xeon).", "r²SCAN+SOC single point with density of states (6 atoms, 6×6×6 k-mesh, 12×12×12 k-mesh for the density of states): 15 s on 16 vCPUs (Intel Xeon).", "r²SCAN single point with density of states (6 atoms, 11×11×11 k-mesh): 26 s on 4 vCPUs (Intel Xeon).", "r²SCAN+SOC single point with density of states (6 atoms, 11×11×11 k-mesh): 7.5 min on 4 vCPUs (Intel Xeon).", "Together these used 62 vCPU-minutes."]}}